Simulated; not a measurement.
{"formula": "Pd2Au7", "space_group": "P-31m", "property": "orbital make-up of the electronic states", "method": {"name": "r²SCAN, with Löwdin's projections of the states", "program": "our DFT code", "known_error": "In our tests on 61 crystals, our DFT code and VASP agreed within 0.05 eV on a centre and 1 point on a share nine times in ten, but another choice of orbitals often changes a share by 10 to 60% of itself, and typically moves a centre by 0.1 eV, or by 0.3 for an early metal's d and 0.7 for a metal's p."}, "notes": ["Our DFT code projects the states on free atoms' orbitals, made orthogonal by Löwdin's method, and our own script averages over energy, so counts and shares are approximate.", "A shell's centre is the mean energy of the middle 80% of its filled states, over all its element's atoms, and its marks are the means around their 10% and 90% points. Its count includes its share of the bonds, so a formally empty shell has one too.", "Energies are from the Fermi level, and states are counted down to −12 eV. A shell may have gaps between its marks, so its centre is a mean and needn't be a level. Weight in a distant band can pull a mark far out, and the centre too.", "Densities of states are of both spins, and are converged to about 5%, except beside narrow peaks and in dips. Those at the Fermi level are averaged over about 0.1 eV, so beside a steep edge they take in its tail.", "These states are calculated without spin–orbit coupling, which would split Au 5d."], "caution": "Some of these results are doubtful; see the notes after them.", "structure": {"cell": {"a": 5.002, "c": 7.023}, "sites": [["Pd", "2c", "1/3", "2/3", 0], ["Au", "1a", 0, 0, 0], ["Au", "6k", 0.3357, 0, 0.329]], "relaxed_in": "r²SCAN", "starting_structure": "a calculated one from the Alexandria database"}, "values": {"filled_shells": {"Pd 4d": {"electrons_per_atom": 9.4, "centre_eV": -2.1, "lower_mark_eV": -4.7, "upper_mark_eV": -0.8}, "Au 5d": {"electrons_per_atom": 9.8, "centre_eV": -4.22, "lower_mark_eV": -6.2, "upper_mark_eV": -2.0}}, "states_at_the_fermi_level_per_eV_per_atom": 0.31, "mean_states_per_eV_per_atom_in_ranges_from_the_fermi_level": {"−1.5 to 0 eV": 0.92, "−0.3 to 0 eV": 0.34, "0 to 0.3 eV": 0.32, "0 to 1.5 eV": 0.28}, "shares_at_the_fermi_level_percent": {"Pd 4d": 30, "Au 5d": 22, "the rest": 48}, "states_at_the_fermi_level_per_eV_per_atom_of_its_element": {"Pd 4d": 0.42, "Au 5d": 0.087}}, "ground_state": {"method": "r²SCAN", "program": "our DFT code", "energy_above_hull_meV_per_atom": 21, "magnetic_order": "none"}, "notes_on_the_results": {"notes": ["Within 1.5 eV of the Fermi level the density of states, per eV and atom and averaged over about 0.1 eV, is highest (1.83) at the lower end of that range. Within 1.5 eV of the Fermi level it is lowest (0.24) at +1.45 eV.", "The rest of the states lies in shells that aren't named, such as most elements' outer s, or in no orbital, as between the atoms. At the Fermi level it is so large that the named shells are a poor description. Most metals' empty p shells aren't projected on, so their neighbours' counts and shares take in part of that weight."]}, "run_times": {"this_property": ["Our DFT code, r²SCAN single point with density of states (9 atoms, 320 k-points, 2,250-point k-mesh for the density of states): 16 s on 16 vCPUs (AMD EPYC)."]}}